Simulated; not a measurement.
{"formula": "ZrSi2", "space_group": "Cmcm", "property": "relaxed structure and ground state", "method": {"name": "PBE+D3", "program": "dft", "in_general": "The crystal is relaxed with density functional theory in a plane-wave PAW code, using PBE+D3, with spin. That is PBE, a GGA functional, with the D3(BJ) correction for dispersion forces. DFT starts from a learned potential's guess (PET-MAD or PET-OMat) where that lies near the starting structure, and from the starting structure too where the guess goes far. A few collinear magnetic orders are tried wherever a moment survives, and the relaxation keeps the starting symmetry unless such an order lowers it. All this is at 0 K, for perfectly ordered crystals, without zero-point energy, spin–orbit coupling or a Hubbard U."}, "structure": {"cell": {"a": 3.665, "b": 14.53, "c": 3.644}, "sites": [["Zr", "4c", 0, 0.1048, 0.25], ["Si", "4c", 0, 0.446, 0.25], ["Si", "4c", 0, 0.7498, 0.25]], "relaxed_in": "PBE+D3", "starting_structure": "a measured one from the Crystallography Open Database", "before_relaxation": {"space_group": "Cmcm", "cell": {"a": 3.706, "b": 14.735, "c": 3.672}, "sites": [["Zr", "4c", 0, 0.1054, 0.25], ["Si", "4c", 0, 0.4478, 0.25], ["Si", "4c", 0, 0.7504, 0.25]]}}, "values": {"volume_Å3_per_atom": 16.17, "density_g_per_cm3": 5.05, "formation_energy_eV_per_atom": -0.768, "band_gap_eV": 0.0, "magnetic_order": "none"}, "measured": ["Measured at an unlisted temperature: a = 3.706 Å, b = 14.735 Å and c = 3.672 Å (Zatorska et al., Journal of Alloys and Compounds 346, 154, 2002; COD 1532424). The relaxed volume is 3.2% smaller. In the measured cell, the relaxed fractional coordinates put every atom within 0.03 Å of its measured place."], "notes_on_the_results": {"notes": ["Relaxed ZrSi₂: space group Cmcm, 6 atoms in the primitive cell, 16.17 Å³ per atom, 5.05 g/cm³", "Neighbours: Zr has 10 Si (4 at 2.69, 4 at 2.79 and 2 at 2.95 Å) and 6 Zr (2 at 3.55, 2 at 3.64 and 2 at 3.66 Å). Si1 has 2 Si at 2.41 Å (99° apart) and 6 Zr (4 at 2.69 and 2 at 2.95 Å). Si2 has 4 Si at 2.58 Å and 4 Zr at 2.79 Å.", "Formation energy: −0.768 eV per atom, from hcp Zr (space group P6_3/mmc) and Si (space group Fd-3m).", "Magnetism: no moments. No lower state came from starting with parallel spins.", "Band gap (PBE+D3): none, so it is a metal. Its electrons could fill whole bands, but these overlap the next by at least 1.03 eV. The density of states at the Fermi level, averaged over about 0.1 eV, is 0.21 per eV per atom."]}, "run_times": {"this_calculation": ["PBE+D3 single point, 5 runs (6 atoms): from 2 s (320 k-points, light settings) to 5 s (320 k-points, spin-polarised, light settings) on 4 vCPUs (AMD EPYC), summing to 17 s.", "PBE+D3 relaxation (6 atoms, 384 k-points, 6 steps): 12 s on 4 vCPUs (AMD EPYC).", "PBE+D3 relaxation (6 atoms, 896 k-points, 4 steps): 9 s on 16 vCPUs (Intel Xeon).", "PBE+D3 single point with band energies (6 atoms, 448 k-points, bands at 369 k-points): 8 s on 4 vCPUs (AMD EPYC).", "s-dftd3, D3 dispersion energies at several volumes (6 atoms): 1 s on 4 vCPUs (Intel Xeon).", "Together these used 4.9 vCPU-minutes."]}}